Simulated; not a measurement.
{"formula": "TbPO4", "space_group": "I4_1/amd", "property": "point defect", "of": {"defect": "O vacancy"}, "method": {"name": "r²SCAN supercell at one k-point, searched from several starting structures in PBEsol, corrected for its size, and set against HSE06's band edges", "program": "VASP 6.6.1, with our DFT code for the band edges and the permittivity, and pydefect 0.10.1 for the correction", "known_error": "Seven anion vacancies' levels were 0.6 eV from measured ones on average; formation energies were 0.5 eV off for Schottky and Frenkel pairs, nearly all in halides, and a like calculation of neutral oxygen vacancies was 0.8 eV off."}, "notes": ["Charges from +2 to −4 were calculated, in a supercell of 72 atoms whose images lie 9.8 Å apart. There, at one mean-value k-point, away from Γ, VASP relaxed 15 defect structures with PBEsol, and then, with r²SCAN, the best at each charge that the defect held. A relaxation stops, often at its first step in the second functional, once it is predicted to gain under 4 meV more in the first or 8 meV in the second, and that gain is counted. One that runs out of steps may have up to 50 meV left. The size correction (after Kumagai and Oba) uses a static permittivity of 8.1 to 9.1 by axis.", "Aligned by the mean electrostatic potential, HSE06's valence-band top lies 0.82 eV below r²SCAN's, and its conduction-band bottom 0.34 eV above r²SCAN's, whose gap is 6.72 eV with the supercell's settings. The 4f electrons of Tb are held in the core, so any band edge, level or trapping that they would bring is left out. Unless it is said below, a deep level stays put while those edges move, so its depth changes by that edge's shift.", "The competing phases have Tb only as trivalent, so a real phase with another valence could raise the defect's least cost.", "The remaining notes are on the crystal's structure and ground state.", "Tb is calculated as trivalent, with its 4f electrons held in the core, so their moment and levels are left out. Its PAW file is pslibrary's, regenerated with an added f projector that was set by agreement with VASP.", "Tb's filled 4f level can really lie above the anions' bands, and narrow the gap greatly.", "The gap in r²SCAN is usually too narrow, unless a real 4f level lies inside it."], "caution": "Some of these results are doubtful; see the notes after them.", "values": {"host_band_gap_eV": 7.88, "stable_charges": [2, 0, -1], "further_charges_may_be_stable": true, "transition_levels": [{"charges": "+2/0", "above_valence_band_eV": 2.8, "below_conduction_band_eV": 5.08}, {"charges": "0/-1", "above_valence_band_eV": 6.92, "below_conduction_band_eV": 0.96}], "formation_energy_with_fermi_level_at_valence_band_top_eV": {"+2": -4.32, "+1": -1.34, "0": 1.27, "-1": 8.19}, "formation_energy_with_fermi_level_in_mid_gap_eV": 1.27, "growth_for_these_energies": {"favours_the_defect": "most", "chemical_potentials_from_elements_at_0_K_eV": {"O": -4.04}, "in_equilibrium_with": ["solid TbP from the Materials Project"]}, "opposite_growth": {"chemical_potentials_from_elements_at_0_K_eV": {"O": -1.1}, "in_equilibrium_with": ["O₂ gas at 1000 K and 1 bar"], "adds_to_formation_energy_eV": 2.94}, "unpaired_electrons": {"+2": 0, "0": 0, "-1": 1}, "capture_of_a_carrier": {"charge_before": 2, "captures": "electron", "zero_phonon_line_eV": 4.9, "relaxation_energy_eV": 3.07, "mean_phonon_energy_meV": 26, "huang_rhys_factor": 119.4, "classical_barrier_to_nonradiative_capture_eV": 0.27, "emission_peak_if_radiative_eV": 1.83, "emission_width_at_300_K_eV": 0.98}}, "structure": {"origin_choice": 2, "cell": {"a": 6.925, "c": 6.044}, "sites": [["Tb", "4a", 0, 0.75, 0.125], ["P", "4b", 0, 0.25, 0.375], ["O", "16h", 0, 0.0757, 0.2164]], "relaxed_in": "r²SCAN", "starting_structure": "a measured one from the Crystallography Open Database"}, "ground_state": {"method": "r²SCAN", "program": "our DFT code", "energy_above_hull_meV_per_atom": 0, "magnetic_order_without_4f_moments": "none"}, "notes_on_the_results": {"notes": ["The level (+2/0) takes more than one electron at once (negative U), and there the charge +1 lies 0.19 eV higher.", "At a charge of +2, one P atom nearby moves 1.0 Å away from the site, and then has 4 O at 1.50 to 1.70 Å. At a charge of 0, its nearest P (at first 1.54 Å away) moves about 0.15 Å inwards. At a charge of −1, with one unpaired electron and 74% of the atoms' spin on two Tb, its nearest P (at first 1.54 Å away) moves about 0.15 Å inwards. At a charge of −3, with one unpaired electron and 47% of the atoms' spin on one Tb, one P atom nearby moves 1.1 Å, and then has 2 O at 1.69 Å. At a charge of −4, one P atom nearby moves 1.0 Å towards the site, and then has 1 O at 1.72 Å.", "At a charge of +2 the defect can capture an electron from the conduction-band bottom, which frees 4.90 eV. The atoms then move, by 7.7 amu^½ Å in mass-weighted distance, and give 3.07 eV to phonons, so the emission peaks at 1.83 eV. Of that relaxation, 0.29 eV is the correction for the cell's size, mostly for the ions' polarisation beyond it. The motion and its forces are only those within the cell. By the forces that set off that motion, the phonons' mean energy is 26 meV, and so the Huang–Rhys factor is 119. That makes the band 0.66 eV wide at half its height in the cold, and 0.98 eV at 300 K. The two states' parabolas cross 0.27 eV up, which is the classical barrier to capture without light. Any error in HSE06's gap passes into these energies. This capture is at the level (+2/+1), 2.98 eV above the valence-band top and 4.90 eV below the conduction-band bottom. That isn't among the levels above, since the state at a charge of +1 misses being stable by 0.19 eV where it comes nearest. In that state, with one unpaired electron and 88% of the atoms' spin on one P and three O, its nearest P (at first 1.54 Å away) moves about 0.1 Å outwards. Stiff modes rule the phonons' mean energy, so the Huang–Rhys factor is a lower bound. The electron is taken from its band's edge, though by this method it first traps itself in this crystal, by 0.48 eV, which would lower the zero-phonon line by as much. In our tests in GaN, this method's emission peaks were 0.15 to 0.9 eV too low.", "At a charge of −3 or −4 the defect has more electrons than its kind usually holds. The extra electrons may be trapped on the host's atoms beside it, and no run shows whether they would be lower if trapped far away.", "At a charge of −3, but for the move of the conduction-band bottom to HSE06's, electrons are bound hardly more deeply than in the perfect crystal, if at all, and may lie on the host. So that charge isn't counted. Whether a charge more negative than −1 is stable isn't known, since that turns on an energy that this method can't give.", "These numbers aren't settled, and are only for information. With the Fermi level at the valence-band top, the formation energy came out at 15.25 eV at a charge of −2, 22.04 eV at −3 and 29.76 eV at −4. Counted from the valence-band top, the runs put the level (−1/−3) at 6.92 eV and the level (−3/−4) at 7.72 eV.", "O₂ is taken as no richer than at 1000 K and 1 bar, and all else is at 0 K. With the Fermi level less than 2.16 eV above the valence-band top its energy is below zero, so it would form until it had pushed the Fermi level back.", "Only the nearest neighbours are listed, so longer bonds may be left out. HSE06 often makes so wide a gap too narrow, by a few tenths of an eV or, in the widest, by over 2 eV, so levels may lie further from one edge or both than is given, and one just inside the true gap may be missed. The edges' error also passes into the formation energies of charged states, and of those with a shallow or localised carrier.", "The remaining notes are on the crystal's structure and ground state.", "Only estimates put some other structures of this formula higher, so one may still be lower. They rest partly on a stored DFT result in VASP's r²SCAN, shifted by a fit to the scale of our DFT code's r²SCAN, and partly on a structure that a learned potential relaxed, and DFT didn't."]}, "run_times": {"this_property": ["Our DFT code, r²SCAN single point (12 atoms, 4×4×4 k-mesh): 8 s on 4 vCPUs (Intel Xeon).", "Our DFT code, HSE06 single point with band energies (12 atoms, 32 k-points, bands at 2 k-points): 18 s on 16 vCPUs (Intel Xeon).", "Our DFT code, r²SCAN single point with band energies (12 atoms, 5×5×5 k-mesh, bands at 4 k-points): 9 s on 4 vCPUs (Intel Xeon).", "Our DFT code, r²SCAN DFPT Γ-point phonons, permittivity and Born charges with their ground state (12 atoms, 4×4×4 k-mesh): 43 s on 16 vCPUs (AMD EPYC).", "pydefect, finite-size charge corrections, 21 runs: 2 to 4 s each on 4 vCPUs, summing to 50 s.", "Its runs, timed or not, include those on the perfect crystal, and any on an element, but not those behind its hull of competing phases."]}}